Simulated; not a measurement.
{"series": "Guests making the same hops into vacancies of amorphous Ru₅₀Zr₅₀, in which only the guest changes", "guest": "Mg", "host": "amorphous Ru₅₀Zr₅₀", "what": "One Mg atom on a site of Ru or Zr, hopping into a vacancy of that site's element beside it. A real glass needn't diffuse by vacancies, which can close up, above all when it's warm.", "method": "Plane-wave PAW DFT in our DFT code, in neutral cells at the host's own lattice, with a Gaussian smearing of 0.1 eV and no vibrational terms. r²SCAN relaxed the atoms to about 0.025 eV/Å, and ran climbing-image elastic bands to 0.06, at the one k-point (¼, ¼, ¼) and without the program's default test that a top has only one unstable direction. Its energies are single points with a search for lower electronic states, on a shifted 2×2×2 mesh, with a smooth cutoff centred on 510 eV, and are extrapolated to no smearing. PBEsol and RPBE have the same structures, scaled to the host's volume in that functional, with no relaxation or search of their own, so a very low barrier can come out negative. They start from r²SCAN's state, or for a foreign guest from V to Ni afresh, with a moment on it.", "search": "The learned potential PET-MAD-S 1.6 tried 24 random vacancies, each with up to three of its nearest like atoms. 14 stayed open at both ends of a hop with a barrier, and each took its easiest such hop. r²SCAN ran 12 of them for the host's own atom, and these are among those that it confirmed. So they aren't a fair sample of all its sites, and probably favour that atom over a guest. A guest starts from that atom's band. The potential also relaxed three bowed paths for it, and r²SCAN ran the lowest that went another way, if that was about as low. Other neighbours' hops, and the vacancy's way back round the guest, weren't tried.", "definitions": "The substitution energy is that of exchanging a host atom for the guest, with both elements as reservoirs. It and the binding count from any lower state to which the host relaxed once its atom was put back (host_settled_by_eV). A vacancy's formation energy is against its own element too. The binding is positive where the guest makes the vacancy cheaper to form. The barrier is the path's top over its start. The activation over the host's own atom is the guest's barrier, less that atom's on the same hop and less the binding. An element's reference is its crystal, relaxed in each functional: hexagonal close-packed Mg; hexagonal close-packed Ru; hexagonal close-packed Zr. A rate is (kT/h) exp(−barrier/kT), with that prefactor assumed, for a guest that is already at the start. It ignores the hop back, and so is no rate of diffusion. Neighbours lie within 0.45 Å of the sum of the two covalent radii. Charges and volumes are Bader's, and are null where the program warned of unstable basins at or beside the guest, and for Be, whose charges proved erratic. Moments are Hirshfeld's, and in a host that is otherwise no magnet a small one on the cell alone may be an artefact. atoms_near lists those within 3.6 Å of the guest, by their x, y and z from it in Å. band is at the one k-point, and gives each image's distance of the guest from its start in Å, and its energy in eV. Of the other bands, an unfinished one was usually stopped as too high, so its top is no saddle, and one to no well ends under 0.05 eV below its top. band's_warnings are the program's own codes. estimated_change_at_a_relaxed_volume_eV comes from the pressures and the bulk modulus, and isn't included in any value.", "lab_check": "This missed its check. In 14 cases in glasses of metals alone, changes between guests in the main method's mean activation over the host's own atom were set against those in measured activation energies of diffusion (Hahn et al., 1987; Dörner and Mehrer, 1991; Sharma et al., 1994; Faupel et al., 2003). They were off by a mean of 0.28 eV, or 99% of their measured size, and 3 of the 6 over 0.3 eV had the right sign. No barrier, binding, substitution energy or vacancy's energy was checked by itself.", "known_errors": "Sites differ, and one guest's barriers in one host scatter by a median 60% of their mean. A missed path leaves a barrier too high. Twice as many bowed paths from another seed moved 48 barriers by a mean of 0.000 eV (0.0% of their mean size). Going from the one k-point to the mesh moved 1309 barriers of voids and vacancies by a mean of 0.05 eV (5% of their mean size), and a 3×3×3 mesh then moved 16 voids' barriers by a mean of 0.02 eV (1% of their mean size). VASP's r²SCAN, on the same structures, differed from 23 barriers by a mean of 0.005 eV (0.5% of their mean size). The test of a top's order left 13 voids' barriers unchanged, 12 of them in metallic glasses. Three more, in trial cells of nitrides, gave no comparison, as the repeat found a lower start. No larger cell was tried.", "the_host": {"cells": "3 periodic cells with no surface, chosen from four or five for a low energy and no strong Bragg peak, though so small a cell can be partly ordered or demixed. Learned potentials quenched them from the melt (NEP89, under 1 GPa, at about 7 and 30 K/ps; PET-MAD-S 1.6 at about 50 K/ps). The learned PET-MAD-S 1.6 annealed each briefly and kept whichever of 570 or more local disturbances, swaps of unlike atoms among them, lowered it, and r²SCAN relaxed it to about zero stress. Such a glass can still settle further, and a deposited film can be more porous, less pure or crystalline.", "atoms_in_a_cell": {"Ru": 50, "Zr": 50}, "in_r²SCAN_without_spin": {"density_g_cm3": 8.82, "one_cell's_rough_bulk_modulus_GPa": 170, "states_at_the_Fermi_level_per_eV_and_atom": 0.71}}, "over_the_hops": {"on_Ru_sites": {"substitution_energy_eV": {"count": 3, "mean": {"r²SCAN": 0.9, "PBEsol": 0.79, "RPBE": 0.82}, "r²SCAN's_range": [0.14, 1.52], "r²SCAN's_standard_error": 0.4, "methods'_agreement_beyond_0.05_eV": {"on_each_member's_sign": {"agree": 2, "disagree": 0, "too_close_to_tell": 1}, "on_each_pair's_order": {"agree": 3, "disagree": 0}}}, "binding_to_the_vacancy_eV": {"count": 3, "mean": {"r²SCAN": -0.13, "PBEsol": -0.13, "RPBE": -0.1}, "r²SCAN's_range": [-0.29, -0.03], "r²SCAN's_standard_error": 0.08, "methods'_agreement_beyond_0.05_eV": {"on_each_member's_sign": {"agree": 2, "disagree": 0, "too_close_to_tell": 1}, "on_each_pair's_order": {"agree": 2, "disagree": 0, "too_close_to_tell": 1}}}, "barrier_eV": {"count": 3, "mean": {"r²SCAN": 0.67, "PBEsol": 0.66, "RPBE": 0.61}, "r²SCAN's_range": [0.36], "methods'_agreement_beyond_0.05_eV": {"on_each_member's_sign": {"agree": 3, "disagree": 0}, "on_each_pair's_order": {"agree": 3, "disagree": 0}}}, "activation_over_the_host's_own_atom_eV": {"count": 3, "mean": {"r²SCAN": -0.21, "PBEsol": -0.24, "RPBE": -0.23}, "r²SCAN's_range": [-0.3, -0.14], "r²SCAN's_standard_error": 0.05, "methods'_agreement_beyond_0.05_eV": {"on_each_member's_sign": {"agree": 3, "disagree": 0}, "on_each_pair's_order": {"agree": 1, "disagree": 0, "too_close_to_tell": 2}}}}, "on_Zr_sites": {"substitution_energy_eV": {"count": 1, "mean": {"r²SCAN": 1.16, "PBEsol": 1.14, "RPBE": 1.04}, "methods'_agreement_beyond_0.05_eV": {"on_each_member's_sign": {"agree": 1, "disagree": 0}}}, "binding_to_the_vacancy_eV": {"count": 1, "mean": {"r²SCAN": 0.02, "PBEsol": 0.02, "RPBE": 0.01}, "methods'_agreement_beyond_0.05_eV": {"on_each_member's_sign": {"agree": 0, "disagree": 0, "too_close_to_tell": 1}}}, "barrier_eV": {"count": 1, "mean": {"r²SCAN": 0.22, "PBEsol": 0.23, "RPBE": 0.21}, "methods'_agreement_beyond_0.05_eV": {"on_each_member's_sign": {"agree": 1, "disagree": 0}}}, "activation_over_the_host's_own_atom_eV": {"count": 1, "mean": {"r²SCAN": -0.14, "PBEsol": -0.1, "RPBE": -0.13}, "methods'_agreement_beyond_0.05_eV": {"on_each_member's_sign": {"agree": 1, "disagree": 0}}}}}, "hops": [{"hop": 1, "cell": 1, "between_sites_of": "Ru", "doubts": ["Some of these results are doubtful; see the notes after them."], "barrier_eV": {"r²SCAN": 0.36, "PBEsol": 0.5, "RPBE": 0.38}, "end_over_start_eV": {"r²SCAN": 0.35, "PBEsol": 0.52, "RPBE": 0.38}, "substitution_energy_eV": {"r²SCAN": 0.14, "PBEsol": 0.0, "RPBE": 0.12}, "binding_to_the_vacancy_eV": {"r²SCAN": -0.03, "PBEsol": -0.01, "RPBE": 0.02}, "activation_over_the_host's_own_atom_eV": {"r²SCAN": -0.14, "PBEsol": -0.05, "RPBE": -0.14}, "barrier_of_the_host's_own_atom_eV": {"r²SCAN": 0.53, "PBEsol": 0.56, "RPBE": 0.5}, "vacancy's_formation_energy_with_no_guest_eV": {"r²SCAN": 1.42, "PBEsol": 1.46, "RPBE": 1.37}, "log10_of_the_hop's_rate_per_s": {"100 °C": {"r²SCAN": 8.0, "PBEsol": 6.1, "RPBE": 7.7, "spread": 1.9}, "400 °C": {"r²SCAN": 10.5, "PBEsol": 9.4, "RPBE": 10.3, "spread": 1.1}}, "in_r²SCAN": {"with_no_vacancy": {"distance_from_the_site_Å": 0.7, "neighbours": {"Ru": {"count": 5, "shortest_Å": 2.71, "mean_Å": 2.85}, "Zr": {"count": 7, "shortest_Å": 2.89, "mean_Å": 3.15}}, "charge_e": 1.5, "volume_Å³": 6.1, "moment_μB": 0.0}, "at_the_start": {"neighbours": {"Ru": {"count": 4, "shortest_Å": 2.71, "mean_Å": 2.85}, "Zr": {"count": 7, "shortest_Å": 2.97, "mean_Å": 3.21}}, "charge_e": 1.4, "volume_Å³": 7.9, "moment_μB": 0.0, "atoms_near": "Ru 1.85 -1.54 1.24; Ru -2.11 1.67 -0.92; Ru -2.72 -0.81 -0.29; Zr -1.20 -2.28 1.46; Ru -0.13 -0.38 2.99; Zr 0.64 2.81 -1.00; Zr 1.59 1.67 2.22; Zr -1.48 -0.11 -2.86; Zr -0.79 -2.77 -1.61; Zr -2.55 0.45 2.13; Zr 2.37 -1.97 -1.35"}, "at_the_top": {"neighbours": {"Ru": {"count": 2, "shortest_Å": 2.85, "mean_Å": 3.03}, "Zr": {"count": 7, "shortest_Å": 3.01, "mean_Å": 3.21}}, "charge_e": 1.36, "volume_Å³": 8.3, "moment_μB": 0.0, "atoms_near": "Ru 1.02 -1.86 1.90; Zr 1.54 -2.49 -0.68; Zr -0.43 1.15 2.77; Zr -1.06 2.87 -0.22; Zr 0.73 0.23 -3.09; Ru 1.06 2.54 -1.63; Zr -2.39 -0.56 -2.15; Ru 0.99 2.88 1.37; Zr 2.65 0.26 2.15; Zr -1.67 -2.14 2.21; Ru -3.26 -1.32 0.28"}, "moving_most_across_the_top": "the guest", "at_the_end": {"neighbours": {"Ru": {"count": 3, "shortest_Å": 2.9, "mean_Å": 2.94}, "Zr": {"count": 7, "shortest_Å": 3.01, "mean_Å": 3.17}}, "charge_e": 1.37, "volume_Å³": 8.2, "moment_μB": 0.0}, "jump_Å": 2.01, "neighbours_left_behind": 6, "other_atoms_that_moved_over_1_Å": [], "band": [[0.0, 0.0], [0.1, 0.04], [0.3, 0.09], [0.5, 0.22], [0.7, 0.31], [0.9, 0.38], [1.1, 0.39], [1.2, 0.39], [1.6, 0.41], [2.0, 0.4]], "moved_with_spin": false, "rise_in_the_cell's_pressure_from_start_to_top_GPa": -0.06, "estimated_change_at_a_relaxed_volume_eV": {"barrier": 0.0}}, "notes_on_the_results": {"doubts": ["The end lies under 0.05 eV below the top, on the band or in the single points, so the guest may fall straight back.", "At the end, a host atom lies over 1 Å from its place in the hop of the host's own atom."]}}, {"hop": 2, "cell": 1, "between_sites_of": "Ru", "doubts": ["Some of these results are doubtful; see the notes after them."], "barrier_eV": {"r²SCAN": 0.65, "PBEsol": 0.57, "RPBE": 0.57}, "end_over_start_eV": {"r²SCAN": 0.67, "PBEsol": 0.57, "RPBE": 0.58}, "substitution_energy_eV": {"r²SCAN": 1.03}, "binding_to_the_vacancy_eV": {"r²SCAN": -0.07, "PBEsol": -0.1, "RPBE": -0.08}, "activation_over_the_host's_own_atom_eV": {"r²SCAN": -0.3, "PBEsol": -0.35, "RPBE": -0.3}, "barrier_of_the_host's_own_atom_eV": {"r²SCAN": 1.02, "PBEsol": 1.01}, "vacancy's_formation_energy_with_no_guest_eV": {"r²SCAN": 0.53, "PBEsol": 0.53, "RPBE": 0.5}, "log10_of_the_hop's_rate_per_s": {"100 °C": {"r²SCAN": 4.1, "PBEsol": 5.2, "RPBE": 5.2, "spread": 1.1}, "400 °C": {"r²SCAN": 8.3, "PBEsol": 8.9, "RPBE": 8.9, "spread": 0.6}}, "in_r²SCAN": {"with_no_vacancy": {"distance_from_the_site_Å": 0.2, "neighbours": {"Ru": {"count": 3, "shortest_Å": 2.64, "mean_Å": 2.8}, "Zr": {"count": 7, "shortest_Å": 2.84, "mean_Å": 2.96}}, "charge_e": 1.4, "volume_Å³": 6.5, "moment_μB": 0.0}, "at_the_start": {"neighbours": {"Ru": {"count": 2, "shortest_Å": 2.84, "mean_Å": 2.88}, "Zr": {"count": 7, "shortest_Å": 2.87, "mean_Å": 3.01}}, "charge_e": 1.04, "volume_Å³": 10.6, "moment_μB": 0.0, "atoms_near": "Ru 0.68 1.73 2.15; Zr 2.21 1.82 0.09; Ru 2.13 -1.99 -0.17; Zr 1.24 -1.00 -2.46; Zr -0.48 -2.83 0.73; Zr -1.71 2.51 0.03; Zr -1.49 0.06 2.66; Zr -2.72 -0.69 -1.26; Zr 1.95 -0.94 2.24"}, "at_the_top": {"neighbours": {"Ru": {"count": 2, "shortest_Å": 3.1, "mean_Å": 3.15}, "Zr": {"count": 7, "shortest_Å": 2.74, "mean_Å": 3.03}}, "volume_Å³": 11.1, "moment_μB": 0.0, "atoms_near": "Zr -1.56 1.69 1.50; Zr 2.50 0.48 1.34; Zr 1.66 -2.19 -1.14; Zr -2.42 -1.78 -0.04; Zr -1.10 -0.01 -2.84; Zr 2.16 1.13 -1.88; Ru -2.95 0.74 -0.59; Ru 1.09 2.85 0.96; Zr -0.38 3.18 -1.36; Ru 0.97 0.79 3.36"}, "moving_most_across_the_top": "the guest", "at_the_end": {"neighbours": {"Ru": {"count": 2, "shortest_Å": 2.97, "mean_Å": 3.08}, "Zr": {"count": 7, "shortest_Å": 2.75, "mean_Å": 2.99}}, "charge_e": 1.02, "volume_Å³": 10.7, "moment_μB": 0.0}, "jump_Å": 1.91, "neighbours_left_behind": 5, "other_atoms_that_moved_over_1_Å": [], "band": [[0.0, 0.0], [0.2, 0.04], [0.5, 0.19], [0.9, 0.4], [1.5, 0.55], [1.7, 0.55], [1.9, 0.55]], "moved_with_spin": false, "rise_in_the_cell's_pressure_from_start_to_top_GPa": 0.01, "estimated_change_at_a_relaxed_volume_eV": {"barrier": 0.0}}, "notes_on_the_results": {"doubts": ["The end lies under 0.05 eV below the top, on the band or in the single points, so the guest may fall straight back."]}}, {"hop": 3, "cell": 2, "between_sites_of": "Zr", "barrier_eV": {"r²SCAN": 0.22, "PBEsol": 0.23, "RPBE": 0.21}, "end_over_start_eV": {"r²SCAN": 0.1, "PBEsol": 0.12, "RPBE": 0.1}, "substitution_energy_eV": {"r²SCAN": 1.16, "PBEsol": 1.14, "RPBE": 1.04}, "binding_to_the_vacancy_eV": {"r²SCAN": 0.02, "PBEsol": 0.02, "RPBE": 0.01}, "activation_over_the_host's_own_atom_eV": {"r²SCAN": -0.14, "PBEsol": -0.1, "RPBE": -0.13}, "barrier_of_the_host's_own_atom_eV": {"r²SCAN": 0.35, "PBEsol": 0.32, "RPBE": 0.33}, "vacancy's_formation_energy_with_no_guest_eV": {"r²SCAN": 3.12, "PBEsol": 3.28, "RPBE": 2.94}, "log10_of_the_hop's_rate_per_s": {"100 °C": {"r²SCAN": 9.9, "PBEsol": 9.8, "RPBE": 10.1, "spread": 0.3}, "400 °C": {"r²SCAN": 11.5, "PBEsol": 11.4, "RPBE": 11.6, "spread": 0.2}}, "in_r²SCAN": {"with_no_vacancy": {"distance_from_the_site_Å": 0.1, "neighbours": {"Ru": {"count": 7, "shortest_Å": 2.69, "mean_Å": 2.92}, "Zr": {"count": 6, "shortest_Å": 3.05, "mean_Å": 3.23}}, "charge_e": 1.55, "volume_Å³": 6.0, "moment_μB": 0.0}, "at_the_start": {"neighbours": {"Ru": {"count": 7, "shortest_Å": 2.74, "mean_Å": 2.93}, "Zr": {"count": 5, "shortest_Å": 3.11, "mean_Å": 3.22}}, "charge_e": 1.53, "volume_Å³": 6.4, "moment_μB": 0.0, "atoms_near": "Ru -2.70 -0.22 -0.36; Ru 0.75 -1.92 -1.88; Ru -1.49 2.38 0.27; Ru 1.95 0.01 2.11; Ru 2.80 1.00 -0.16; Zr 0.72 2.48 1.75; Ru 1.64 1.02 -2.47; Ru 0.24 -2.14 2.30; Zr 2.39 -2.02 0.53; Zr -1.77 1.11 -2.41; Zr -1.36 -2.96 0.21; Zr 0.52 3.00 -1.38"}, "at_the_top": {"neighbours": {"Ru": {"count": 5, "shortest_Å": 2.62, "mean_Å": 2.79}, "Zr": {"count": 4, "shortest_Å": 3.03, "mean_Å": 3.28}}, "charge_e": 1.53, "volume_Å³": 6.7, "moment_μB": 0.0, "atoms_near": "Ru -2.17 -0.25 -1.44; Ru 0.95 -2.16 1.32; Ru -0.81 2.50 -0.77; Ru 2.63 0.09 1.17; Ru 0.70 0.11 2.95; Zr 1.44 2.58 0.69; Zr -0.65 -2.97 -0.81; Zr -1.26 1.88 2.49; Ru -3.12 1.36 0.71; Zr 3.01 -1.90 -0.46"}, "moving_most_across_the_top": "the guest", "at_the_end": {"neighbours": {"Ru": {"count": 8, "shortest_Å": 2.61, "mean_Å": 2.91}, "Zr": {"count": 4, "shortest_Å": 3.02, "mean_Å": 3.23}}, "charge_e": 1.54, "volume_Å³": 6.2, "moment_μB": 0.0}, "jump_Å": 2.05, "neighbours_left_behind": 6, "other_atoms_that_moved_over_1_Å": [], "band": [[0.0, 0.0], [0.3, 0.03], [0.7, 0.16], [1.2, 0.22], [1.4, 0.21], [1.9, 0.14], [2.0, 0.13]], "moved_with_spin": false, "rise_in_the_cell's_pressure_from_start_to_top_GPa": 0.15, "estimated_change_at_a_relaxed_volume_eV": {"barrier": 0.01}}}, {"hop": 4, "cell": 3, "between_sites_of": "Ru", "barrier_eV": {"PBEsol": 0.9, "RPBE": 0.87}, "end_over_start_eV": {"r²SCAN": 0.92, "PBEsol": 0.89, "RPBE": 0.83}, "substitution_energy_eV": {"r²SCAN": 1.52, "PBEsol": 1.43, "RPBE": 1.4}, "binding_to_the_vacancy_eV": {"r²SCAN": -0.29, "PBEsol": -0.28, "RPBE": -0.26}, "activation_over_the_host's_own_atom_eV": {"PBEsol": -0.31, "RPBE": -0.25}, "barrier_of_the_host's_own_atom_eV": {"r²SCAN": 1.46, "PBEsol": 1.49, "RPBE": 1.38}, "vacancy's_formation_energy_with_no_guest_eV": {"PBEsol": 0.85, "RPBE": 0.92}, "log10_of_the_hop's_rate_per_s": {"100 °C": {"r²SCAN": -0.5, "PBEsol": 0.8, "RPBE": 1.2, "spread": 1.7}, "400 °C": {"r²SCAN": 5.7, "PBEsol": 6.4, "RPBE": 6.6, "spread": 0.9}}, "in_r²SCAN": {"with_no_vacancy": {"distance_from_the_site_Å": 0.1, "neighbours": {"Ru": {"count": 3, "shortest_Å": 2.73, "mean_Å": 2.76}, "Zr": {"count": 8, "shortest_Å": 2.84, "mean_Å": 2.98}}, "charge_e": 1.39, "volume_Å³": 6.3, "moment_μB": 0.0}, "at_the_start": {"neighbours": {"Ru": {"count": 2, "shortest_Å": 2.66, "mean_Å": 2.73}, "Zr": {"count": 8, "shortest_Å": 2.82, "mean_Å": 2.98}}, "charge_e": null, "moment_μB": 0.0, "atoms_near": "Ru 0.27 2.56 0.69; Ru -2.18 1.72 0.36; Zr 2.01 0.71 1.84; Zr -2.47 -0.95 1.08; Zr 0.53 2.13 -1.89; Zr 0.56 -2.12 1.94; Zr -2.03 0.07 -2.11; Zr 2.40 -0.84 -1.51; Zr -0.68 -2.78 -1.41; Zr -0.83 0.74 3.07; Ru 2.87 1.63 -0.70"}, "at_the_top": {"neighbours": {"Ru": {"count": 1, "shortest_Å": 3.17, "mean_Å": 3.17}, "Zr": {"count": 7, "shortest_Å": 2.74, "mean_Å": 3.05}}, "charge_e": null, "moment_μB": 0.0, "atoms_near": "Zr -1.72 -2.07 -0.51; Zr 2.69 0.51 -0.58; Zr 1.12 1.74 2.20; Zr -2.76 1.08 -1.00; Zr 0.15 -1.06 2.97; Zr -0.03 3.03 -0.90; Ru 2.55 -1.35 1.31; Zr -2.71 0.05 2.00; Ru 0.78 -3.31 -0.97"}, "moving_most_across_the_top": "the guest", "at_the_end": {"neighbours": {"Ru": {"count": 1, "shortest_Å": 2.52, "mean_Å": 2.52}, "Zr": {"count": 7, "shortest_Å": 2.87, "mean_Å": 3.03}}, "charge_e": 0.78, "volume_Å³": 12.5, "moment_μB": 0.0}, "jump_Å": 2.79, "neighbours_left_behind": 6, "other_atoms_that_moved_over_1_Å": [], "band": [[0.0, 0.0], [0.1, 0.11], [0.1, 0.27], [0.4, 0.56], [0.9, 0.83], [1.5, 0.92], [2.1, 0.88], [2.3, 0.9], [2.5, 0.83], [2.7, 0.85], [2.8, 0.82]], "moved_with_spin": false, "rise_in_the_cell's_pressure_from_start_to_top_GPa": 0.12, "estimated_change_at_a_relaxed_volume_eV": {"barrier": 0.0}}}], "run_times": ["r²SCAN relaxations and elastic bands in our DFT code, for a hop into a vacancy, 5 runs (99 atoms): 28 to 54 s each on one H100.", "searches for lower electronic states, and single points in r²SCAN, PBEsol and RPBE, in our DFT code, 6 runs (99 to 100 atoms): 42 to 120 s each on one H200.", "a search for paths on the learned potential PET-MAD-S 1.6, 4 runs (99 atoms): 86 to 544 s each on 4 vCPUs (AMD EPYC).", "searches for lower electronic states, and single points in r²SCAN, PBEsol and RPBE, in our DFT code, 9 runs (99 to 100 atoms): 41 to 121 s each on one H100.", "r²SCAN relaxations in our DFT code, of a guest on the host's site, 4 runs (100 atoms): 214 to 404 s each on 8 vCPUs (AMD EPYC 9755).", "r²SCAN relaxations and elastic bands in our DFT code, for a hop into a vacancy, 3 runs (99 atoms): 30 to 33 s each on one H200.", "r²SCAN relaxation of an element's crystal in our DFT code, 3 runs (2 atoms): 7 to 12 s each on 8 vCPUs (AMD EPYC).", "PBEsol relaxation of an element's crystal in our DFT code, 3 runs (2 atoms): 6 to 9 s each on 8 vCPUs (AMD EPYC).", "RPBE relaxation of an element's crystal in our DFT code, 3 runs (2 atoms): 7 to 9 s each on 8 vCPUs (AMD EPYC)."]}